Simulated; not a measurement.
{"formula": "Ba2MoO4", "space_group": "I4/mmm", "property": "phonon-limited electrical resistivity", "method": {"name": "An attempt at harmonic phonons and their coupling to the electrons by linear response in r²SCAN, without spin–orbit coupling, and then at the Boltzmann equation, whose result our own script scales to the converged plasma energy", "program": "dft", "known_error": "In our tests it gave 0.35 to 1.6 times the measured resistivities of 37 compounds, and typically 0.85 times."}, "notes": ["The remaining notes are on the crystal's structure and ground state.", "Without a U, r²SCAN can turn an insulating oxide or halide with moments into a metal.", "r²SCAN can give a metal moments that are too large, or that the real one lacks, and can choose the wrong order."], "caution": "Some of these results are doubtful; see the notes after them.", "structure": {"cell": {"a": 4.027, "c": 13.547}, "sites": [["Ba", "4e", 0, 0, 0.3526], ["Mo", "2a", 0, 0, 0], ["O", "4c", 0, 0.5, 0], ["O", "4e", 0, 0, 0.1543]], "relaxed_in": "r²SCAN", "starting_structure": "a calculated one, made by putting other elements into a structure from the Materials Project or the Crystallography Open Database and relaxing it with the learned potential PET-OMat"}, "values": {"resistivity_300K_microohm_cm": null}, "ground_state": {"method": "r²SCAN", "program": "dft", "energy_above_hull_meV_per_atom": 0, "magnetic_order": "antiferromagnetic"}, "notes_on_the_results": {"notes": ["No value is given. The ground state has moments, which a run in PBEsol didn't keep, and this calculation is of the crystal without them.", "The run's numbers follow all the same. They may be far off.", "The DFT code relaxed the crystal again in r²SCAN, where its volume is 1.3% smaller. Linear response gave its harmonic phonons and their coupling to the electrons, on a mesh that stands for a supercell 11 Å wide. The electrons' smearing of 0.4 eV, with which the phonons were calculated, can hide a weak charge-density wave. For the sums over the Fermi surface, the phonons and their coupling were interpolated onto a much denser mesh.", "By the Boltzmann equation, phonons give a perfect crystal 24.1 μΩ cm at 300 K, as the inverse of its mean conductivity. It is 16.5 in the plane of a and b, and 281 along c.", "Carriers, in r²SCAN: a plasma energy of 3.66 eV, 0.36 states per eV per atom at the Fermi level, and a root mean square speed of 0.47 × 10⁶ m/s. The plasma energy is a root mean square over directions. It is 4.43 in the plane of a and b, and 0.960 along c.", "Scattering: λ = 0.26, and λ_tr = 0.34 with each collision counted by how much it turns the current. Half of λ_tr comes from phonons under 35.5 meV. The lifetime, by Drude's formula, is 15.2 fs.", "In μΩ cm, the resistivity is 1207 λ_tr over the square of the plasma energy in eV, times 0.82 for how fully 300 K excites the phonons, and times 0.97 for the rest: the current favours the states that scatter least, and the bands change within kT of the Fermi level. With only the temperature and the phonons' excitation changed, as in Ziman's formula, it rises by 0.453% per K at 300 K, and falls to 1.79 μΩ cm at 77 K, where that formula errs high. Half of the resistivity at 77 K comes from phonons under 15.2 meV.", "The mean free path, weighted by the current, is 7.69 nm. A square wire 8 nm wide along a, the best of three directions at right angles, would have 24.2 μΩ cm, if its walls scatter every electron diffusely. Wires in other directions may differ: in our two tests on cubic metals, they gave up to 7% more in NiAl, and about twice as much in ReO₃.", "By Drude's formula, the resistivity is scaled from the plasma energy on the Fermi surface's mesh to the converged one. The mean free path isn't scaled, and its change with the mesh isn't given. With an eighth of the points on the mesh for the Fermi surface, the resistivity comes out 1% lower, and the wire's differs by 1%. The full mesh's density of states is within 3% of the converged one. The phonons' own mesh wasn't refined. At q = (0.5, 0, 0.5) in the reciprocal axes of the cell that is given, where a distortion would double the primitive cell, the phonons are merely interpolated, so an instability there could be missed.", "The remaining notes are on the crystal's structure and ground state.", "In its magnetic order, a distortion strains the crystal by up to 1.3%, which is averaged out in the structure that is given."]}, "run_times": {"this_property": ["r²SCAN single point, 2 runs (7 atoms): 5 s (100 k-points) and 12 s (800 k-points) on 4 vCPUs (Intel Xeon).", "r²SCAN relaxation (7 atoms, 400 k-points, 6 steps): 17 s on 4 vCPUs (Intel Xeon).", "r²SCAN DFPT electron–phonon coupling with its ground state, Boltzmann resistivity and Eliashberg equations (7 atoms, 432 k-points, 16-point q-mesh, 8,192-point fine k- and q-mesh): 55 min on 60 vCPUs (Intel Xeon).", "Together these used 55 vCPU-hours."]}}